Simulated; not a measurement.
{"formula": "TiO2", "space_group": "P4_2/mnm", "property": "the electronic and static permittivities, Born charges and optical vibrations at Γ", "method": {"name": "a repeat of the dielectric response, starting from the crystal as relaxed in r²SCAN", "program": "VASP 6.6.1", "run_in": "r²SCAN", "the_first_calculation_was_run_in": "r²SCAN", "as_run": ["VASP calculated the response to a field from finite fields, and the vibrations at Γ from displacements in r²SCAN, for the crystal as our DFT code relaxed it."], "by_quantity": ["birefringence: r²SCAN, of the electrons alone, at long wavelengths; in size", "refractive index: r²SCAN, of the electrons alone, at long wavelengths"], "the_first_calculation_in_general": "Perturbation theory gives the electronic permittivity and, except in most magnets, the Born charges. Where it can't take the ground state's functional, another stands in. Harmonic vibrations give the ions' part. Against measurements, r²SCAN's electronic permittivity was typically 5% off (HSE06's 2%), at worst 31% high or 66% low, and the top frequency 3%. Across 120 crystals, r²SCAN's static permittivity was typically 4% off below 20, and 21% above. Our DFT code gives the electrons' response and force constants. A repeat uses VASP. Our own scripts take slopes where runs give only forces or Berry phases, impose symmetry and sum rules, find the modes, and apply Gonze and Lee's formulas.", "caveats": ["VASP's response to a field is on a fixed k-mesh, and unlike our DFT code's has no test of its own error."]}, "notes": ["VASP calculated the response to a field from finite fields, and the vibrations at Γ from displacements in r²SCAN, for the crystal as our DFT code relaxed it.", "VASP's response to a field is on a fixed k-mesh, and unlike our DFT code's has no test of its own error. We set its finite fields up to 2.5 times as strong as those from which VASP warns of tunnelling."], "values": {"electronic_permittivity": 6.98, "static_permittivity": 669.8, "refractive_index": 2.642, "birefringence": 0.231, "lowest_optical_vibration_at_Γ_in_cm⁻¹": 66, "highest_vibration_at_Γ_without_the_longitudinal_shift_in_cm⁻¹": 810, "highest_vibration_at_Γ_with_the_longitudinal_shift_in_cm⁻¹": 810}, "structure": {"cell": {"a": 4.597, "c": 2.953}, "sites": [["Ti", "2a", 0, 0, 0], ["O", "4f", 0.3046, 0.3046, 0]], "relaxed_in": "r²SCAN", "starting_structure": "a measured one from the Crystallography Open Database"}, "notes_on_the_results": {"notes": ["Electronic permittivity ε∞, with the ions held: 6.57 in the plane of a and b and 7.81 along c, with a mean of 6.98. Well below the gap and above the vibrations, the mean gives a refractive index of 2.642, and the birefringence is 0.231, with the higher index for a field along c.", "Born charges in e, as means over directions: Ti +6.58 (principal values +5.18, +7.10 and +7.47), O −3.29 (principal values −4.79, −3.73 and −1.34).", "Static permittivity, with the ions free and the cell held: 471 in the plane of a and b and 1068 along c, with a mean of 670. VASP's static permittivity is only rough, since a small error in the forces would change it by more than a fifth, but it's compared all the same. Of the 663 that the ions add to the mean, 353 comes from the vibration at 66 cm⁻¹ (kinetic energy 60% O and 40% Ti) and 307 from that at 82 cm⁻¹ (56% O and 44% Ti). The polar vibrations' mean frequency, weighted by what each adds and taken over inverse squares, is 72 cm⁻¹.", "Optical vibrations at Γ, without the longitudinal shift, in cm⁻¹: 66*, 68, 82* (×2), 147, 375* (×2), 388, 435, 454 (×2), 491* (×2), 597, 810. Those marked * are infrared-active. The lowest one's kinetic energy is 60% O and 40% Ti, and the highest one's 100% O. With the field that a long polar wave brings, the polar vibrations reach 790 cm⁻¹ at most, so the highest frequency is still the 810 of one that isn't polar."]}, "run_times": {"this_calculation": ["VASP, r²SCAN finite-field permittivity and Born charges with their ground state (6 atoms, 324 k-points): 20 min on 16 vCPUs (Intel Xeon).", "VASP, r²SCAN forces in one displaced cell for Γ phonons, 5 runs (6 atoms, 216 k-points): 26 s to 2.3 min each on 16 vCPUs (AMD EPYC), summing to 6.0 min.", "Together these used 6.9 vCPU-hours."]}}